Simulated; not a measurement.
{"formula": "BaSr3O4", "space_group": "Cmmm", "property": "surface energy and band edges", "of": {"face": "(0 1 0)", "terminations": ["BaSrO2, with Sr2O2 at 2.63 Å beneath it as cut", "Sr2O2, with BaSrO2 at 2.63 Å beneath it as cut"]}, "method": {"name": "r²SCAN on a slab, with HSE06 for the band edges that are marked so", "program": "dft", "known_error": "In our tests on ten faces, ionisation energies were on average 0.4 eV off in HSE06 and 0.8 in r²SCAN, and up to 1.1 and 1.7 too low (MgO), and seven faces' affinities 0.3 and 0.4 eV off on average, and up to 0.9 and 1.2; the surface energy is untested."}, "notes": ["The cut breaks 10.8 Sr–O (2.58 to 2.63 Å) and 3.6 Ba–O (2.68 Å) bonds per nm², for the two new faces together.", "The slab's two sides differ, so its energy and stress are their means, and any pair of numbers is in the order of the terminations.", "The slab is bare and stoichiometric. A learned potential (PET-OMat) chose its cut and starting positions, from which r²SCAN relaxed it, with its middle held. A reconstruction may have been missed.", "The remaining notes are on the crystal's structure and ground state.", "The gap in r²SCAN is typically 20 to 30% too narrow, by our tests."], "caution": "The crystal's structure or ground state is in some doubt; see the notes after the results.", "values": {"mean_surface_energy_J_per_m2": 0.53, "ionisation_energy_eV": [3.23, 3.89], "electron_affinity_eV": [0.06, 0.72], "ionisation_energy_hse06_eV": [3.84, 4.52], "electron_affinity_hse06_eV": [-0.32, 0.36], "mean_tensile_surface_stress_averaged_over_directions_N_per_m": 1.7, "outer_atoms_move_out_from_slab_middle_A": [{"Ba": 0.09, "Sr": -0.13, "O": -0.17}, {"O": -0.07, "Sr": -0.04}]}, "structure": {"cell": {"a": 7.45, "b": 10.521, "c": 3.715}, "sites": [["Ba", "2a", 0, 0, 0], ["Sr", "2b", 0.5, 0, 0], ["Sr", "4f", 0.25, 0.25, 0.5], ["O", "4h", 0.261, 0, 0.5], ["O", "4i", 0, 0.255, 0]], "relaxed_in": "r²SCAN", "starting_structure": "a calculated one from the Alexandria database", "slab": {"atoms": 32, "thickness_A": 21.0, "surface_cell": {"a": 3.72, "b": 7.45, "gamma": 90.0}}}, "ground_state": {"method": "r²SCAN", "program": "dft", "energy_above_hull_meV_per_atom": 26, "magnetic_order": "none"}, "notes_on_the_results": {"notes": ["The slab's lowest empty level lies 0.6 eV below the crystal's conduction band. It isn't counted as a state of the face, since it is bound by under 0.7 eV, if at all, and so probably spreads into the vacuum.", "The remaining notes are on the crystal's structure and ground state.", "Learned potentials relaxed some other structures of this formula and put them higher, and DFT didn't calculate them, so one may still be lower."]}, "run_times": {"this_property": ["The learned potential PET-OMat, first guess at the structure, which DFT may not use (8 atoms): 8 s on 4 vCPUs (AMD EPYC).", "The learned potential PET-OMat, screening and relaxations of candidate slabs, 3 runs (at most 128 atoms): from 28 s (1 face) to 2.0 min (13 faces) on 16 vCPUs, summing to 3.4 min.", "r²SCAN relaxation in a fixed cell, 6 runs (cell with vacuum): from 12 s (24 atoms, 15 k-points, 4 steps) to 69 s (96 atoms, 6 k-points, 5 steps) on 16 vCPUs (AMD EPYC), summing to 3.0 min.", "r²SCAN single point, 10 runs: from 6 s (8 atoms, 90 k-points) to 43 s (32 atoms, 18 k-points, cell with vacuum) on 4 vCPUs (AMD EPYC), summing to 3.9 min.", "r²SCAN single point, 3 runs (cell with vacuum): from 15 s (48 atoms, 9 k-points) to 49 s (96 atoms, 6 k-points) on 16 vCPUs (AMD EPYC), summing to 91 s.", "r²SCAN single point with band energies, 3 runs (cell with vacuum): from 29 s (48 atoms, 9 k-points, bands at 13 k-points) to 2.4 min (96 atoms, 6 k-points, bands at 14 k-points) on 16 vCPUs (AMD EPYC), summing to 3.3 min.", "r²SCAN single point with band energies, 2 runs (8 atoms, bands at 1 k-point): 5 s (54 k-points) and 7 s (45 k-points) on 4 vCPUs (AMD EPYC).", "HSE06 single point with band energies (8 atoms, 45 k-points, bands at 3 k-points): 8 s on 16 vCPUs (AMD EPYC).", "HSE06 single point, 3 runs (cell with vacuum): from 27 s (32 atoms, 4 k-points) to 52 s (64 atoms, 2 k-points) on 16 vCPUs (AMD EPYC), summing to 1.9 min.", "Together these used 3.8 vCPU-hours.", "These runs were for 3 cuts of its faces together."]}}